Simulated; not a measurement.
{"formula": "Ca2Ir3AgSn4", "space_group": "P-4m2", "property": "electric field gradients and quadrupole couplings", "method": {"name": "r²SCAN", "program": "dft", "known_error": "These runs use's own PAW data, which differ from the ground state's."}, "notes": ["The gradients are for atoms at rest. Vzz is the tensor's principal value of largest size. A coupling is the size of eQVzz/h, for the isotope's tabulated quadrupole moment Q (Stone, IAEA, INDC(NDS)-0833, 2021). A site's number counts its element's sites in the structure's order.", "Spin–orbit coupling is left out, which can move the gradients at and beside Ir and Sn. In our tests it moved some heavy elements' by next to nothing, and Bi's in Bi₂Se₃ by over half."], "caution": "Some of these results are doubtful; see the notes after them.", "structure": {"cell": {"a": 4.469, "c": 11.046}, "sites": [["Ca", "2g", 0, 0.5, 0.2534], ["Ir", "1a", 0, 0, 0], ["Ir", "2g", 0, 0.5, 0.6306], ["Ag", "1b", 0.5, 0.5, 0], ["Sn", "1c", 0.5, 0.5, 0.5], ["Sn", "1d", 0, 0, 0.5], ["Sn", "2g", 0, 0.5, 0.8647]], "relaxed_in": "r²SCAN", "starting_structure": "a calculated one from the Alexandria database"}, "values": {"sites": {"Ca": {"Vzz_1e21_V_per_m2": 1.52, "asymmetry": 0.34, "isotope": "43Ca", "quadrupole_coupling_size_MHz": 1.5, "highest_NQR_line_MHz": 0.318}, "Ir1": {"Vzz_1e21_V_per_m2": -4.34, "asymmetry": 0.0, "Vzz_axis": "along c", "isotope": "191Ir", "quadrupole_coupling_size_MHz": 85.6, "highest_NQR_line_MHz": 42.8}, "Ir2": {"Vzz_1e21_V_per_m2": -7.18, "asymmetry": 0.22, "Vzz_axis": "along c (towards a neighbouring Sn)", "isotope": "191Ir", "quadrupole_coupling_size_MHz": 142, "highest_NQR_line_MHz": 71.4}, "Ag": {"Vzz_1e21_V_per_m2": 7.47, "asymmetry": 0.0}, "Sn1": {"Vzz_1e21_V_per_m2": -6.8, "asymmetry": 0.0}, "Sn2": {"Vzz_1e21_V_per_m2": -7.61, "asymmetry": 0.0}, "Sn3": {"Vzz_1e21_V_per_m2": 12.0, "asymmetry": 0.65}}}, "ground_state": {"method": "r²SCAN", "program": "dft", "energy_above_hull_meV_per_atom": 93, "magnetic_order": "none"}, "notes_on_the_results": {"notes": ["At Ir1, a coarser mesh of k-points changes the gradient by 9%.", "By Löwdin's projections in the DFT code, Ir1's d orbitals hold 8.27 electrons, and dxy + dx²−y² − (dxz + dyz)/2 − dz² is −0.11, with z along the axis of Vzz; Ir2's d orbitals hold 8.30 electrons, and dxy + dx²−y² − (dxz + dyz)/2 − dz² is +0.01, with z along the axis of Vzz. These counts move charge from anions to cations, so they compare only between sites with like neighbours, and to about 0.03 electron. A positive imbalance makes Vzz more positive, but uneven p orbitals, which aren't counted, often outweigh it.", "The gradient at Ir1 and Ir2 is less sure than the known error says.", "At Ca, Ag, Sn1, Sn2 and Sn3, a coarser mesh of k-points may change the gradient by up to a quarter, or by 0.04 × 10²¹ V/m² where it is small."]}, "run_times": {"this_property": ["r²SCAN single point with electric field gradients (10 atoms, 1,690 k-points): 84 s on 4 vCPUs (Intel Xeon).", "r²SCAN single point with electric field gradients on a coarser k-mesh as a check (10 atoms, 784 k-points): 1.8 min on 4 vCPUs (Intel Xeon).", "r²SCAN single point (10 atoms, 384 k-points): 64 s on 4 vCPUs (Intel Xeon).", "Together these used 17 vCPU-minutes."]}}